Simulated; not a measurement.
{"formula": "Ba2Mg3Si4", "space_group": "C2/m", "property": "Bader charges", "method": {"name": "r²SCAN, with Bader's analysis of the density", "program": "our DFT code", "known_error": "In our tests on over 100 crystals, our DFT code's and VASP's mean charges of an element differed by 0.01 e in the median, and by about 0.3 e at most, in perchlorates, where our DFT code's match a calculation with all the electrons."}, "notes": ["Sites are numbered by element in the order of the structure's list, and are given only where an element's atoms differ by 0.05 e or more.", "A Bader charge is not an oxidation state: in a salt it's usually smaller, and in an alloy it also counts how the atoms share the space.", "Our own script averages the atoms' charges, and gives any maximum of the density on a bond between two like atoms of a non-metal or metalloid to those atoms.", "Electrons between the atoms, as in an electride, count as an atom's unless the density has a maximum there."], "structure": {"cell": {"a": 12.092, "b": 4.628, "c": 15.677, "beta": 94.85}, "sites": [["Ba", "4i", 0.0596, 0, 0.3654], ["Ba", "4i", 0.1585, 0, 0.0898], ["Mg", "4i", 0.1042, 0, 0.8448], ["Mg", "4i", 0.2192, 0, 0.5688], ["Mg", "4i", 0.3388, 0, 0.2948], ["Si", "4i", 0.2787, 0, 0.7455], ["Si", "4i", 0.401, 0, 0.4702], ["Si", "4i", 0.4407, 0, 0.0577], ["Si", "4i", 0.4754, 0, 0.7954]], "relaxed_in": "r²SCAN", "starting_structure": "a calculated one from the Materials Project"}, "values": {"mean_charges_e": {"Ba": 1.17, "Mg": 1.48, "Si": -1.7}, "charges_of_unlike_sites_e": {"Si1": -2.1, "Si2": -2.11, "Si3": -1.2, "Si4": -1.39}, "mean_basin_volumes_Å3": {"Ba": 27.6, "Mg": 7.7, "Si": 35.0}}, "ground_state": {"method": "r²SCAN", "program": "our DFT code", "energy_above_hull_meV_per_atom": 0, "magnetic_order": "none"}, "run_times": {"this_property": ["Our DFT code, r²SCAN single point with Bader charges (18 atoms, 240 k-points): 11 s on 16 vCPUs (AMD EPYC)."]}}